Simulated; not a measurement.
{"formula": "AgGaTe2", "space_group": "R3m", "property": "electric field gradients and quadrupole couplings", "method": {"name": "r²SCAN+rVV10", "program": "dft", "known_error": "In our tests on 74 crystals, 83 quadrupole couplings of various elements lay typically 10% from the measured ones, and within 25% four times in five, though small ones can be far off."}, "notes": ["The gradients are for atoms at rest. Vzz is the tensor's principal value of largest size. A coupling is the size of eQVzz/h, for the isotope's tabulated quadrupole moment Q (Stone, IAEA, INDC(NDS)-0833, 2021). A site's number counts its element's sites in the structure's order.", "Spin–orbit coupling is left out, which can move the gradients at and beside Te. In our tests it moved some heavy elements' by next to nothing, and Bi's in Bi₂Se₃ by over half.", "The remaining notes are on the crystal's structure and ground state.", "r²SCAN+rVV10 puts Cu's and Ag's filled d levels too high, so such a compound's gap is typically 0.6 to 1.1 eV too narrow, and can close."], "caution": "Some of these results are doubtful; see the notes after them.", "values": {"sites": {"Ag": {"Vzz_1e21_V_per_m2": 6.07, "asymmetry": 0.0}, "Ga": {"Vzz_1e21_V_per_m2": -6.48, "asymmetry": 0.0, "Vzz_axis": "along c (towards a neighbouring Te)", "isotope": "69Ga", "quadrupole_coupling_size_MHz": 26.8, "highest_NQR_line_MHz": 13.4}, "Te1": {"Vzz_1e21_V_per_m2": 36.9, "asymmetry": 0.0}, "Te2": {"Vzz_1e21_V_per_m2": -27.2, "asymmetry": 0.0}}}, "structure": {"cell": {"a": 4.451, "c": 21.499}, "sites": [["Ag", "3a", 0, 0, 0], ["Ga", "3a", 0, 0, 0.4881], ["Te", "3a", 0, 0, 0.3703], ["Te", "3a", 0, 0, 0.8701]], "relaxed_in": "r²SCAN+rVV10", "starting_structure": "a calculated one from the Alexandria database"}, "ground_state": {"method": "r²SCAN+rVV10", "program": "dft", "energy_above_hull_meV_per_atom": 106, "magnetic_order": "none"}, "notes_on_the_results": {"notes": ["By Löwdin's projections, Ga's p orbital along the axis of Vzz holds 0.64 electrons, and the two across it 0.58 each on average. These counts move charge from anions to cations, so they compare only between sites with like neighbours, and to about 0.03 electron. In our tests an imbalance of under 0.2 electron followed the gradient poorly.", "At Ag, Te1 and Te2, a coarser mesh of k-points may change the gradient by up to a quarter, or by 0.04 × 10²¹ V/m² where it is small.", "The remaining notes are on the crystal's structure and ground state.", "The crystal lies 106 meV per atom above another structure of this formula, a measured one (COD 1509354) in space group I-42d.", "Spin–orbit coupling takes the ground state's density of states at the Fermi level from 0.18 to 0.14 per eV per atom."]}, "run_times": {"this_property": ["r²SCAN+rVV10 single point with electric field gradients, 2 runs (4 atoms): 17 s (4,000 k-points) and 33 s (8,788 k-points) on 16 vCPUs (AMD EPYC).", "r²SCAN+rVV10 single point (4 atoms, 2,048 k-points): 43 s on 4 vCPUs (AMD EPYC).", "Together these used 16 vCPU-minutes."]}}